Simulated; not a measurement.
{"formula": "Gd4B4O11F2", "space_group": "C2/c", "property": "phonon spectrum", "method": {"name": "harmonic phonons by finite displacements in r²SCAN", "program": "The DFT code for the forces and phonopy 4.13 for the interpolation, with our own scripts for the force constants and sums", "known_error": "In our tests of r²SCAN on magnetic insulators, mostly with a U, the highest optical frequency at Γ, without any longitudinal shift, was typically 1% from the measured one and at worst 35% (17 crystals), and the entropy, which lacks the spins' part, up to 22% too low (4)."}, "notes": ["The force constants are from frozen waves at 6 distinct wavevectors, on a superlattice that is at least 9 Å across.", "The LO–TO splitting is from Born charges and ε∞ found by perturbation theory with PBEsol, on the crystal as relaxed in PBEsol, so the longitudinal modes and the highest frequency are less sure than the rest.", "The optical frequencies at Γ are without the shift of the longitudinal modes.", "On a superlattice under 10 Å across the displacements may be off by 5% or more, since it has few of the long waves on which they rest.", "The sums over the modes are given whether or not the crystal survives to each temperature, and leave out anharmonicity, thermal expansion and the spins' part.", "An instability between the calculated wavevectors could be missed, as could a weak one to a uniform strain.", "The Debye temperature is that of a Debye spectrum with the same mean frequency, and can lie far from the usual one, which rests on the sound waves.", "The dispersion's lines are in the reciprocal axes of the conventional cell, and run from Γ up to the wave that doubles the primitive cell. A point with * is interpolated, which is least sure for the lowest branches, and can make a real mode imaginary. At ζ = 0 the longitudinal modes have their shift for that direction. On a superlattice under 10 Å across, a low mode with * can be off by half or more, as one was in our test of HfVGe. Only the lowest and the highest modes are listed, and … stands for the rest.", "Wavevectors q are in the reciprocal axes of the conventional cell.", "The remaining notes are on the crystal's structure and ground state.", "The gap in r²SCAN is typically 20 to 30% too narrow, by our tests.", "r²SCAN can choose the wrong magnetic order, or give one to a crystal that really has none."], "caution": "The crystal's structure or ground state is in some doubt; see the notes after the results.", "values": {"has_imaginary_modes": false, "highest_frequency_cm-1": 1398, "optical_frequencies_at_gamma_cm-1": [61, 65, 70, 73, 79, 82, 83, 94, 108, 112, 112, 114, 118, 120, 132, 132, 138, 139, 151, 152, 158, 159, 171, 171, 175, 178, 188, 196, 201, 210, 216, 222, 224, 226, 231, 239, 242, 244, 252, 253, 265, 270, 275, 281, 281, 291, 293, 300, 308, 316, 325, 325, 330, 336, 336, 339, 341, 349, 362, 363, 365, 379, 380, 388, 390, 411, 414, 415, 424, 437, 448, 453, 453, 454, 472, 524, 524, 593, 600, 609, 616, 631, 636, 653, 659, 661, 662, 675, 681, 685, 693, 697, 704, 738, 740, 758, 760, 771, 782, 808, 824, 885, 891, 893, 936, 953, 964, 974, 980, 1005, 1009, 1072, 1073, 1095, 1096, 1260, 1260, 1268, 1272, 1297, 1297, 1334, 1391], "highest_longitudinal_frequency_at_gamma_cm-1": 1398, "frequencies_at_zone_boundary_cm-1": {"q = (0, 0, 1/2)": [34, 34, 38, 38, 67, 67, 78, 78, 84, 84, 101, 101, 107, 107, 118, 118, 122, 122, 141, 141, 149, 149, 155, 155, 168, 168, 176, 176, 184, 184, 201, 201, 217, 217, 222, 222, 224, 224, 239, 239, 255, 255, 263, 263, 278, 278, 287, 287, 292, 292, 312, 312, 319, 319, 329, 329, 339, 339, 346, 346, 358, 358, 365, 365, 385, 385, 388, 388, 407, 407, 421, 421, 445, 445, 456, 456, 459, 459, 524, 524, 597, 597, 613, 613, 638, 638, 657, 657, 662, 662, 676, 676, 691, 691, 704, 704, 746, 746, 769, 769, 782, 782, 815, 815, 891, 891, 939, 939, 958, 958, 977, 977, 1007, 1007, 1073, 1073, 1096, 1096, 1260, 1260, 1272, 1272, 1297, 1297, 1391, 1391], "q = (1, 0, 1/2)": [58, 58, 76, 76, 80, 80, 88, 88, 94, 94, 104, 104, 115, 115, 120, 120, 127, 127, 133, 133, 145, 145, 147, 147, 167, 167, 171, 171, 186, 186, 193, 193, 208, 208, 223, 223, 248, 248, 253, 253, 258, 258, 262, 262, 280, 280, 288, 288, 296, 296, 308, 308, 311, 311, 319, 319, 334, 334, 350, 350, 357, 357, 372, 372, 382, 382, 392, 392, 408, 408, 423, 423, 434, 434, 440, 440, 459, 459, 546, 546, 586, 586, 618, 618, 628, 628, 658, 658, 660, 660, 678, 678, 689, 689, 713, 713, 739, 739, 759, 759, 776, 776, 825, 825, 898, 898, 949, 949, 955, 955, 984, 984, 1001, 1001, 1066, 1066, 1104, 1104, 1265, 1265, 1270, 1270, 1312, 1312, 1332, 1332], "q = (1, 0, 0)": [60, 67, 67, 69, 74, 85, 89, 93, 96, 98, 98, 106, 110, 111, 113, 117, 123, 129, 140, 140, 141, 144, 147, 153, 166, 169, 170, 172, 184, 185, 186, 198, 208, 208, 229, 235, 236, 244, 249, 256, 258, 259, 268, 269, 270, 271, 281, 293, 298, 299, 305, 310, 312, 314, 318, 331, 333, 337, 341, 346, 348, 359, 371, 376, 380, 381, 394, 397, 411, 411, 418, 422, 424, 435, 443, 445, 462, 463, 545, 548, 582, 589, 613, 622, 625, 628, 654, 659, 661, 663, 680, 680, 683, 690, 712, 714, 740, 743, 750, 761, 774, 778, 813, 839, 889, 903, 946, 949, 953, 960, 981, 991, 992, 1009, 1066, 1066, 1104, 1105, 1263, 1266, 1268, 1271, 1308, 1318, 1322, 1339], "q = (1/2, 1/2, 0)": [64, 73, 80, 84, 88, 90, 96, 98, 104, 105, 106, 107, 115, 120, 127, 129, 133, 135, 138, 140, 144, 144, 151, 156, 157, 163, 175, 183, 185, 189, 197, 200, 208, 213, 216, 218, 223, 240, 244, 249, 254, 263, 270, 273, 278, 281, 288, 295, 305, 307, 311, 318, 319, 326, 328, 335, 338, 340, 345, 355, 355, 359, 362, 369, 371, 376, 391, 393, 402, 409, 422, 432, 435, 440, 446, 478, 479, 487, 530, 550, 565, 566, 614, 624, 629, 630, 634, 639, 644, 647, 671, 679, 681, 683, 693, 703, 730, 734, 735, 747, 752, 759, 801, 806, 888, 888, 894, 904, 952, 963, 976, 979, 998, 998, 1106, 1107, 1152, 1155, 1278, 1292, 1297, 1297, 1311, 1313, 1344, 1372], "q = (1/2, 1/2, 1/2)": [67, 69, 82, 83, 89, 94, 98, 99, 102, 105, 108, 110, 111, 120, 127, 127, 132, 132, 138, 141, 143, 144, 151, 157, 159, 165, 173, 178, 185, 195, 198, 200, 208, 212, 217, 217, 218, 244, 247, 247, 254, 260, 269, 273, 275, 286, 289, 289, 306, 307, 310, 317, 320, 324, 325, 331, 342, 343, 345, 355, 356, 358, 365, 369, 371, 376, 389, 392, 402, 405, 426, 432, 438, 440, 462, 462, 481, 484, 536, 543, 566, 566, 618, 619, 627, 630, 637, 638, 646, 648, 675, 675, 680, 683, 694, 703, 730, 730, 741, 743, 754, 759, 803, 804, 888, 889, 897, 899, 957, 958, 978, 979, 997, 999, 1107, 1107, 1153, 1154, 1279, 1288, 1297, 1299, 1311, 1312, 1350, 1367]}, "dispersion_cm-1": {"(ζ, 0, 0)": {"ζ = 0": [0, 0, 0, 61, 65, 73, 75, 79, 82, 83, 99, 108, 112, 114, 115, 118, 120, "…", 1272, 1297, 1297, 1337, 1391], "ζ = 1/2*": [36, 39, 59, 71, 79, 81, 82, 85, 87, 91, 97, 104, 107, 113, 115, "…", 1272, 1301, 1304, 1331, 1368], "ζ = 1": [60, 67, 67, 69, 74, 85, 89, 93, 96, 98, 98, 106, 110, 111, 113, "…", 1271, 1308, 1318, 1322, 1339]}, "(0, ζ, 0)": {"ζ = 0": [0, 0, 0, 61, 65, 70, 73, 79, 82, 83, 94, 108, 112, 112, 114, 118, 121, "…", 1297, 1297, 1334, 1352, 1398], "ζ = 1/2*": [62, 73, 80, 83, 83, 95, 95, 101, 101, 106, 106, 110, 115, 120, 127, 130, "…", 1303, 1303, 1312, 1348, 1370], "ζ = 1": [60, 67, 67, 69, 74, 85, 89, 93, 96, 98, 98, 106, 110, 111, 113, "…", 1271, 1308, 1318, 1322, 1339]}, "(0, 0, ζ)": {"ζ = 0": [0, 0, 0, 61, 65, 70, 73, 79, 82, 83, 98, 108, 112, 112, 114, 118, 120, "…", 1272, 1297, 1297, 1386, 1391], "ζ = 1/4*": [18, 18, 35, 51, 57, 72, 78, 81, 83, 83, 98, 106, 108, 112, 116, "…", 1272, 1297, 1297, 1388, 1391], "ζ = 1/2": [34, 34, 38, 38, 67, 67, 78, 78, 84, 84, 101, 101, 107, 107, 118, 118, 122, 122, 141, 141, 149, 149, 155, 155, 168, 168, 176, 176, 184, 184, "…", 1096, 1096, 1260, 1260, 1272, 1272, 1297, 1297, 1391, 1391]}}, "density_of_states": {"bin_width_cm-1": 100, "percent_of_modes": [7, 18, 14, 15, 8, 3, 10, 6, 3, 5, 2, 2, 3, 3]}, "mean_frequency_cm-1": 487, "mean_frequency_by_element_cm-1": {"Gd": 131, "B": 863, "O": 522, "F": 248}, "debye_temperature_of_the_mean_frequency_K": 934, "widest_gap_cm-1": 105, "branch_groups": [{"branches": 78, "range_cm-1": [0, 487], "kinetic_energy_percent": {"O": 48, "Gd": 31, "F": 15}}, {"branches": 2, "range_cm-1": [524, 553], "kinetic_energy_percent": {"O": 91}}, {"branches": 2, "range_cm-1": [564, 600], "kinetic_energy_percent": {"O": 89, "B": 10}}, {"branches": 20, "range_cm-1": [609, 787], "kinetic_energy_percent": {"O": 70, "B": 29}}, {"branches": 2, "range_cm-1": [801, 839], "kinetic_energy_percent": {"B": 53, "O": 47}}, {"branches": 6, "range_cm-1": [878, 964], "kinetic_energy_percent": {"O": 69, "B": 31}}, {"branches": 4, "range_cm-1": [974, 1009], "kinetic_energy_percent": {"O": 65, "B": 35}}, {"branches": 4, "range_cm-1": [1066, 1155], "kinetic_energy_percent": {"B": 76, "O": 24}}, {"branches": 8, "range_cm-1": [1260, 1398], "kinetic_energy_percent": {"B": 73, "O": 27}}], "zero_point_energy_meV_per_atom": 90.5, "vibrational_free_energy_meV_per_atom": {"50 K": 90, "100 K": 89, "200 K": 81, "298 K": 66, "600 K": -9, "1000 K": -161}, "vibrational_entropy_J_per_K_mol_atoms": {"50 K": 1.2, "100 K": 4.4, "200 K": 11.1, "298 K": 17.0, "600 K": 30.4, "1000 K": 42.0}, "isochoric_heat_capacity_J_per_K_mol_atoms": {"50 K": 2.7, "100 K": 6.9, "200 K": 12.8, "298 K": 16.4, "600 K": 21.6, "1000 K": 23.5}, "isochoric_specific_heat_at_298_K_J_per_g_K": 0.389, "mean_on_site_force_constant_N_per_m": {"Gd": 207, "B": 554, "O": 333, "F": 78}, "rms_displacement_along_one_axis_at_298_K_Å": {"Gd": 0.068, "B": 0.068, "O": 0.077, "F": 0.104}, "rms_displacement_along_one_axis_at_0_K_Å": {"Gd": 0.031, "B": 0.05, "O": 0.053, "F": 0.065}, "rms_displacement_by_axis_at_298_K_Å": {"Gd": {"a": 0.069, "b": 0.069, "c": 0.067}, "B": {"a": 0.072, "b": 0.065, "c": 0.067}, "O": {"a": 0.085, "b": 0.073, "c": 0.073}, "F": {"a": 0.082, "b": 0.101, "c": 0.125}}}, "structure": {"cell": {"a": 13.598, "b": 4.638, "c": 13.734, "beta": 91.19}, "sites": [["Gd", "8f", 0.0591, 0.0208, 0.3705], ["Gd", "8f", 0.2202, 0.0181, 0.13], ["B", "8f", 0.0931, 0.4767, 0.214], ["B", "8f", 0.0955, 0.454, 0.5247], ["O", "4e", 0, 0.3467, 0.25], ["O", "8f", 0.0796, 0.1648, 0.535], ["O", "8f", 0.0877, 0.3686, 0.1057], ["O", "8f", 0.0989, 0.2206, 0.7246], ["O", "8f", 0.1144, 0.4402, 0.9343], ["O", "8f", 0.1742, 0.3153, 0.257], ["F", "8f", 0.2305, 0.0247, 0.4232]], "relaxed_in": "r²SCAN", "starting_structure": "a calculated one from the Materials Project"}, "ground_state": {"method": "r²SCAN", "program": "dft", "energy_above_hull_meV_per_atom": 16, "magnetic_order": "antiferromagnetic", "kind_of_order_is_decided_in_this_method": false}, "notes_on_the_results": {"notes": ["The zone's boundary is listed only where a wave doubles the cell. The softest mode there has 70% of its kinetic energy on Gd and 21% on O.", "The forces are those of its calculated antiferromagnetic order at 0 K.", "The remaining notes are on the crystal's structure and ground state.", "The magnetic order is undecided, since the lowest states are too close to rank with confidence.", "The gap depends on the order: in r²SCAN and on the same k-points, another state, with a net moment of 7.0 μB per formula unit, has a gap that is 0.06 eV narrower."]}, "run_times": {"this_property": ["r²SCAN single point, 287 runs (spin-polarised): from 26 s (42 atoms, 40 k-points) to 4.6 min (84 atoms, 20 k-points) on 16 vCPUs, summing to 8.3 h.", "PBEsol single point, 2 runs (42 atoms, spin-polarised): 42 s (24 k-points) and 95 s (96 k-points) on 16 vCPUs (Intel Xeon).", "PBEsol relaxation (42 atoms, 24 k-points, spin-polarised, 8 steps): 71 s on 16 vCPUs (Intel Xeon).", "PBEsol single point with band energies, 2 runs (42 atoms, 96 k-points, spin-polarised): 2.3 min (bands at 76 k-points) and 3.0 min (bands at 49 k-points) on 16 vCPUs (Intel Xeon).", "PBEsol DFPT permittivity and Born charges with their ground state (42 atoms, 24 k-points, further k-points of its own for the field's response, spin-polarised): 59 s on 16 vCPUs (AMD EPYC).", "phonopy, phonon spectrum and thermal properties from given force constants (42 atoms): 30 s on 4 vCPUs (AMD EPYC).", "phonopy, phonon density of states from given force constants (42 atoms): 11 s on 4 vCPUs (AMD EPYC).", "phonopy, phonon dispersion from given force constants (42 atoms): 3 s on 4 vCPUs (AMD EPYC).", "Together these used 135 vCPU-hours."]}}